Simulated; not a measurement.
{"formula": "HfAg", "space_group": "P4/nmm", "property": "electron–phonon coupling and superconductivity", "method": {"name": "Harmonic phonons and their coupling to the electrons by linear response in r²SCAN, without spin–orbit coupling, and then the isotropic Eliashberg equations, with an assumed μ* of 0.13, the conventional value (arXiv:cond-mat/9604124), which we take at the phonons' root mean square energy", "program": "dft", "known_error": "In our tests on 39 superconductors it gave 0.3 to 5.5 times the measured transition temperature, and typically 1.3 times, on 20 its λ was typically 1.5 times the value inferred from experiment, and a few metals that hardly superconduct, or don't, got transitions of up to 12 K."}, "notes": ["The mesh of phonons stands for a supercell 12 Å wide. The electrons' smearing of 0.4 eV, with which the phonons were calculated, can hide a weak charge-density wave. For the sums over the Fermi surface, the phonons and their coupling were interpolated onto a much denser mesh.", "A transition temperature of zero means that none was found down to 0.1 K."], "caution": "Some of these results are doubtful; see the notes after them.", "values": {"electron_phonon_coupling_lambda": 0.27, "lambda_by_the_element_that_moves": {"Hf": 0.15, "Ag": 0.12}, "three_lowest_branches_share_of_lambda_percent": 47, "most_strongly_coupled_share_of_the_zone_that_gives_half_of_lambda_percent": 41, "superconducting_temperature_K": 0.0, "superconducting_temperature_at_other_mu_star_K": {"0.10": 0, "0.16": 0}, "superconducting_temperature_anisotropic_K": 0.0, "sommerfeld_coefficient_with_phonon_enhancement_mJ_per_K2_per_mol_of_formula_units": 3.2, "states_of_both_spins_at_fermi_level_per_eV_per_atom": 0.53, "plasma_energy_eV": 4.4, "root_mean_square_fermi_speed_1e6_m_per_s": 0.52, "coupling_weighted_logarithmic_mean_phonon_energy_meV": 11, "coupling_weighted_root_mean_square_phonon_energy_meV": 14, "lambda_times_mean_square_phonon_energy_meV2": 49, "phonon_energy_below_which_half_of_lambda_lies_meV": 12, "highest_phonon_energy_meV": 21}, "structure": {"origin_choice": 2, "cell": {"a": 3.423, "c": 6.592}, "sites": [["Hf", "2c", 0.25, 0.25, 0.1415], ["Ag", "2c", 0.25, 0.25, 0.6145]], "relaxed_in": "r²SCAN", "starting_structure": "a calculated one from the Materials Project"}, "ground_state": {"method": "r²SCAN", "program": "dft", "energy_above_hull_meV_per_atom": 0, "magnetic_order": "none"}, "notes_on_the_results": {"notes": ["With an eighth of the points on the mesh for the Fermi surface, λ comes out within 1%. The full mesh's density of states is within 3% of the converged one. The phonons' own mesh wasn't refined. At q = (0, 0, 0.5), q = (0.5, 0, 0), q = (0.5, 0, 0.5) and q = (0.5, 0.5, 0) in the reciprocal axes of the cell that is given, where a distortion would double the primitive cell, the phonons are merely interpolated, so an instability there could be missed."]}, "run_times": {"this_property": ["r²SCAN single point (4 atoms, 128 k-points): 7 s on 4 vCPUs (Intel Xeon Platinum 8259CL).", "r²SCAN relaxation, 2 runs (4 atoms, 4 steps): 5 s (486 k-points) and 15 s (2,700 k-points) on 4 vCPUs (Intel Xeon 6975P-C).", "r²SCAN DFPT electron–phonon coupling with its ground state, Boltzmann resistivity and Eliashberg equations (4 atoms, 486 k-points, 18-point q-mesh, 9,216-point fine k- and q-mesh): 29 min on 16 vCPUs (AMD EPYC).", "Together these used 7.7 vCPU-hours."]}}